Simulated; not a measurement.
{"formula": "POCl3", "space_group": "Pnma", "property": "relaxed structure and formation energy", "method": {"name": "r²SCAN+rVV10", "program": "dft", "known_error": "On crystals of molecules or chains in our tests, it missed measured formation enthalpies by 0.07 eV per atom and volumes by 3% on average. Its competing phases and elements may have used any of our builds. Put on one zero, their energies agreed within 0.13 meV per atom in nine of ten, but about one magnetic run in fifty ended in another state."}, "notes": ["The hull is built from a list of measured and predicted phases of these elements, in the same method. Most of those were relaxed by a learned potential and then loosely by DFT, which in a few left the potential's cell as it was.", "The cohesive energy is relative to free atoms, and not to free molecules.", "A label such as Cl1 counts that element's sites, in the structure's order.", "The formation energy is relative to black P (measured enthalpies usually start from red P or else from white P, which lies higher), O₂ molecules and Cl₂ molecules.", "In a crystal of molecules, the gap in r²SCAN+rVV10 was typically 35 to 45% narrower than by G₀W₀ in our tests."], "caution": "Some of these results are doubtful; see the notes after them.", "structure": {"cell": {"a": 8.958, "b": 9.158, "c": 5.739}, "sites": [["P", "4c", 0.1883, 0.25, 0.1402], ["O", "4c", 0.3348, 0.25, 0.0281], ["Cl", "4c", 0.0188, 0.25, 0.9149], ["Cl", "8d", 0.1528, 0.077, 0.3437]], "relaxed_in": "r²SCAN+rVV10", "before_relaxation": {"source": "a measured one from the Crystallography Open Database", "space_group": "Pna2_1", "cell": {"a": 9.185, "b": 5.749, "c": 9.326}, "sites": [["P", "4a", 0.1829, 0.1302, 0], ["O", "4a", 0.1765, 0.5168, 0.4826], ["Cl", "4a", 0.0176, 0.9129, 0.0034], ["Cl", "4a", 0.1408, 0.3286, 0.83], ["Cl", "4a", 0.1531, 0.3377, 0.1658]]}}, "values": {"formation_energy_eV_per_atom": -1.275, "energy_above_hull_meV_per_atom": 0, "cohesive_energy_eV_per_atom": 3.34, "band_gap_eV": 5.07, "gap_is_direct": true, "least_direct_gap_eV": 5.07, "density_g_per_cm3": 2.16, "volume_Å3_per_atom": 23.54, "magnetic_order": "none", "dimensions_of_bonding": 0, "is_polar": false, "nearest_neighbours_Å": {"P–O": 1.46, "P–Cl": 1.99}, "neighbours": {"P": "1 O at 1.46 Å and 3 Cl at 1.99 Å", "O": "1 P at 1.46 Å", "Cl1": "1 P at 1.99 Å", "Cl2": "1 P at 1.99 Å"}, "lowest_mixture_of_other_formulas": [{"formula": "PCl5", "space_group": "C2/m", "share_of_atoms": 0.72, "formation_energy_eV_per_atom": -0.825, "structure_is_from": "the Materials Project"}, {"formula": "P2O5", "space_group": "Pnma", "share_of_atoms": 0.28, "formation_energy_eV_per_atom": -2.163, "structure_is_from": "the Materials Project"}], "energy_above_that_mixture_meV_per_atom": -75}, "measured": ["Measured at an unlisted temperature, in space group Pna2_1: a = 9.185 Å, b = 5.749 Å and c = 9.326 Å (Olie, Acta Crystallographica B 27, 1459, 1971; COD 2106202). The relaxed volume is 4.4% smaller. The relaxed crystal is more symmetric than the measured one: its cell's shape differs by strains of up to 1.3%, and its atoms are displaced by up to 0.18 Å.", "The measured melting point is 274 K, for the crystal whose published structure has space group Pna2_1 (quoted by Wikipedia).", "The measured heat of fusion is 2.62 kJ per mole of atoms, for the crystal whose published structure has space group Pna2_1 (quoted by Wikipedia).", "Measured on POCl3 (phase not stated): formation enthalpy -628.9 kJ/mol (298 K)."], "notes_on_the_results": {"notes": ["DFT reaches this structure both by itself and after a learned potential has taken the relaxation's first steps. No distortion of lower symmetry was looked for, except any that an order of spins or orbitals brings, so the crystal may be unstable against one.", "The crystal's relaxation began in space group Pna2_1 with 20 atoms in the primitive cell, and ended within 0.03 Å of the higher symmetry of space group Pnma.", "The strongest bonds, judged by their lengths, form separate POCl₃ groups, and the shortest contact between those is O–Cl at 3.03 Å.", "The PCl₅ in the mixture lies 8 meV per atom below a measured form, which is in space group P4/n (COD 1538496).", "Learned potentials relaxed some other structures of this formula and put them higher, and DFT didn't calculate them, so one may still be lower.", "No moments survive from a start with parallel spins.", "The band gap is direct, at Γ."]}, "run_times": {"relaxation_and_ground_state": ["r²SCAN+rVV10 single point (20 atoms, 24 k-points, spin-polarised): 3 s on one H100 GPU.", "r²SCAN+rVV10 single point (20 atoms, 24 k-points, spin-polarised): 10 s on 16 vCPUs (Intel Xeon).", "r²SCAN+rVV10 relaxation, 2 runs (20 atoms): 33 s (16 k-points, 6 steps) and 53 s (24 k-points, 8 steps) on 4 vCPUs (Intel Xeon Platinum 8488C).", "r²SCAN+rVV10 relaxation (20 atoms, 90 k-points, 2 steps): 7 s on 16 vCPUs (Intel Xeon).", "r²SCAN+rVV10 single point with band energies, 3 runs (20 atoms, 24 k-points): from 8 s (bands at 15 k-points) to 9 s (bands at 35 k-points) on 16 vCPUs (AMD EPYC), summing to 25 s.", "Together these used 17 vCPU-minutes and 3 s of an H100."]}}